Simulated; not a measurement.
{"formula": "La2MgRh4Si3", "space_group": "P-4m2", "property": "optical response and colour of a metal", "method": {"name": "r²SCAN", "program": "dft", "known_error": "In our tests on 21 metals, its reflectance near 633 nm missed the measured one by 4 percentage points in the median, but by 19 to 28 in copper, TiN and AuAl₂, and in an earlier test by 38 in VN."}, "notes": ["The spectrum is that of independent particles, without local fields or spin–orbit coupling. The free electrons' damping isn't calculated, but taken as 0.1 eV. The transitions between bands are smeared by 0.1 eV, and their lifetimes, which would smooth peaks and dips, are left out.", "A reflectance is a flat surface's at normal incidence, and the colour is that of its mirror reflection in daylight. They and ε are means over polarisations. The film is free-standing and has that mean ε, and the sunlight is AM1.5G. The sphere is far smaller than the wavelength, and a value for a range is a mean over photon energy.", "r²SCAN misplaces the f levels of La, so the transitions from or to them are unreliable.", "The lowest plasmon is taken as the first energy at which ε₁ rises through zero with an ε₂ under 2, or under 5 if that zero is sharp. The strongest peak of energy loss can lie far higher. Over 8 eV ε₁ often grazes zero, so the plasmon can be many eV wide, and another zero could have counted. Its energy hasn't been tested against measurement."], "values": {"unscreened_plasma_energy_of_free_electrons_eV": 3.7, "least_unscreened_plasma_energy_over_polarisations_eV": 3.01, "polarisation_of_plasmon_and_onset": "across c", "lowest_plasmon_eV": 15.01, "interband_onset_eV": null, "reflectance_percent": {"450 nm": 48, "550 nm": 48, "633 nm": 49, "650 nm": 49}, "permittivity_at_633_nm": {"ε1": 1.9, "ε2": 17}, "interband_ε2": {"0.5 eV": 53, "0.75 eV": 38, "1 eV": 33, "1.25 eV": 28, "1.5 eV": 18, "2 eV": 17, "3 eV": 13, "5 eV": 7.9}, "colour_CIELAB": {"L*": 75, "a*": 0, "b*": 0, "C*": 1}, "sunlight_absorbed_by_an_opaque_piece_percent": 44, "daylight_through_a_10_nm_film_percent": 28, "width_of_hyperbolic_range_eV": 0.0, "absorption_of_a_small_sphere_in_water_um2_per_um3": {"400 to 700 nm": 17, "700 to 1350 nm": 6.1}, "mean_interband_ε2_from_800_to_2500_nm": 33}, "structure": {"cell": {"a": 4.172, "c": 10.353}, "sites": [["La", "2g", 0, 0.5, 0.2512], ["Mg", "1a", 0, 0, 0], ["Rh", "1c", 0.5, 0.5, 0.5], ["Rh", "1d", 0, 0, 0.5], ["Rh", "2g", 0, 0.5, 0.8571], ["Si", "1b", 0.5, 0.5, 0], ["Si", "2g", 0, 0.5, 0.62]], "relaxed_in": "r²SCAN", "starting_structure": "a calculated one from the Alexandria database"}, "ground_state": {"method": "r²SCAN", "program": "dft", "energy_above_hull_meV_per_atom": 11, "magnetic_order": "none"}, "notes_on_the_results": {"notes": ["The free electrons' plasma energy is 3.70 eV (4.0 across c and 3.0 along c). The plasmon is given for light polarised across c, where the crystal conducts best. That polarisation's ε₁ first rises through zero at 0.92 eV, but with an ε₂ of 27 that is too damped to count as a plasmon. The lowest zero that is sharp, or has little loss, is the plasmon at 15.01 eV.", "For light polarised across c, the ε₂ of the transitions between bands is already over 1 at 0.3 eV, the lowest energy that is looked at, so no onset is given. A clear window, in which it stays under 1 just above the plasmon, is looked for only where the plasmon lies under 5 eV.", "At 633 nm, by axis, ε is 3.6 + 20i across c and −1.4 + 9.8i along c. Depending on the polarisation, it reflects 51% across c and 45% along c, a contrast of 6 points.", "The absorption of a small sphere of it in water has no strong, clear peak between 0.5 and 5 eV, but rises to 53 μm² per μm³ by 5 eV. The sphere's plasmon needs ε₁ near −3.5 and a small ε₂.", "From 5.54 eV to 7.62 eV, ε₁ is negative for one polarisation and positive for another, and that is the widest of several such stretches. But to count as hyperbolic it has to be larger in size than ε₂ in both, and no such range is 0.05 eV wide. Within that stretch it comes nearest at 6.92 eV, where ε is 1.3 + 5.3i across c and −0.81 + 4.8i along c."]}, "run_times": {"this_property": ["r²SCAN single point with independent-particle optics (10 atoms, 384 k-points, 192-point k-mesh for the optics, 157 bands, k·p interpolation between the k-points): 85 s on 4 vCPUs (AMD EPYC)."]}}